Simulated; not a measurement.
{"formula": "BiVO4", "space_group": "Pbcn", "property": "point defect", "of": {"defect": "Sn on Bi's site"}, "method": {"name": "r²SCAN supercell at one k-point, searched from several starting structures in PBEsol, relaxed in VASP, given its energies by single points in our DFT code, corrected for its size, and set against HSE06's band edges", "program": "VASP 6.6.1 for the supercells' structures, with our DFT code for their energies, our DFT code for the band edges and the permittivity, and pydefect 0.10.1 for the correction", "known_error": "Twenty donors' levels were 0.15 eV from measured ones on average, but the seven deeper than 0.1 eV were 0.4 off and the worst 1.4; formation energies were 0.5 eV off for Schottky and Frenkel pairs, nearly all in halides, and a like calculation of neutral oxygen vacancies was 0.8 eV off. All those tests but the oxygen vacancies' had VASP's energies for the supercells, and not our DFT code's. The cells weren't relaxed again in our DFT code, which would usually change the energies only slightly. A capture's relaxation and emission peak are more sensitive to that."}, "notes": ["Charges from +1 to −1 were calculated, in a supercell of 96 atoms whose images lie 10.6 Å apart. There, at one mean-value k-point, away from Γ, VASP relaxed nine defect structures with PBEsol, and then, with r²SCAN, the best at each charge that the defect held. A relaxation stops, often at its first step in the second functional, once it is predicted to gain under 4 meV more in the first or 8 meV in the second, and that gain is counted. One that runs out of steps may have up to 50 meV left. The size correction (after Kumagai and Oba) uses a static permittivity taken as 34 to 189 by axis. In our DFT code's perturbation theory with r²SCAN a polar vibration is too near zero in frequency to fix the permittivity, and that vibration is taken as real and very soft.", "Only the nearest neighbours are listed, so longer bonds may be left out. In such a compound of Bi and V, HSE06's gap may be too wide as well as too narrow, and the levels' depths err with it. The edges' error also passes into the formation energies of charged states, and of those with a shallow or localised carrier.", "The remaining notes are on the crystal's structure and ground state.", "A real form can lie above another if it is made at high pressure or temperature. DFT can also misrank two forms, as r²SCAN puts rutile above anatase, and hcp Co above bcc.", "With spin–orbit coupling a gap in r²SCAN is usually too narrow, so it needn't be nearer the real one than the gap without."], "values": {"host_band_gap_eV": 3.73, "stable_charges": [1, -1], "transition_levels": [{"charges": "+1/-1", "above_valence_band_eV": 2.29, "below_conduction_band_eV": 1.45}], "formation_energy_with_fermi_level_at_valence_band_top_eV": {"+1": -0.88, "0": 1.79, "-1": 3.69}, "formation_energy_with_fermi_level_in_mid_gap_eV": 0.99, "growth_for_these_energies": {"favours_the_defect": "most", "chemical_potentials_from_elements_at_0_K_eV": {"Sn": -1.71, "Bi": -0.88}, "in_equilibrium_with": ["solid SnO₂ from the Materials Project", "solid V₉O₁₇", "solid V₆O₁₃ from the Materials Project"]}, "capture_of_a_carrier": {"charge_before": -1, "captures": "hole", "zero_phonon_line_eV": 1.9, "relaxation_energy_eV": 0.83, "mean_phonon_energy_meV": 53, "huang_rhys_factor": 15.9, "classical_barrier_to_nonradiative_capture_eV": 0.34, "emission_peak_if_radiative_eV": 1.07, "emission_width_at_300_K_eV": 0.56}}, "structure": {"cell": {"a": 5.023, "b": 11.979, "c": 5.307}, "sites": [["Bi", "4c", 0, 0.1148, 0.25], ["V", "4c", 0, 0.3935, 0.25], ["O", "8d", 0.1467, 0.3076, 0.0436], ["O", "8d", 0.2442, 0.0343, 0.9154]], "relaxed_in": "r²SCAN", "starting_structure": "a measured one from the Crystallography Open Database"}, "ground_state": {"method": "r²SCAN", "program": "our DFT code", "energy_above_hull_meV_per_atom": 8, "magnetic_order": "none"}, "notes_on_the_results": {"notes": ["Aligned by the mean electrostatic potential, HSE06's valence-band top lies 0.52 eV below r²SCAN's, and its conduction-band bottom 0.46 eV above r²SCAN's, whose gap is 2.76 eV with the supercell's settings. These values leave out spin–orbit coupling, which narrows the ground state's gap by 0.16 eV. Unless it is said below, a deep level stays put while those edges move, so its depth changes by that edge's shift.", "The formation energies and levels are from single points in our DFT code with r²SCAN, at the same k-point, on the structures that VASP relaxed: the perfect cell's and the defect's at charges of +1, 0 and −1. The elements' energies are our DFT code's too, as the chemical potentials are. The structures, the spins, the orbitals that decide which states count and the relaxation that follows a capture are VASP's. So are r²SCAN's own gap and band edges above, and the energy by which the perfect crystal traps a carrier, which therefore compares only roughly with the energies here.", "The level (+1/−1) takes more than one electron at once (negative U), and there the charge 0 lies 0.39 eV higher.", "At a charge of −1, it has 8 O at 2.38 to 2.71 Å, where Bi had 8 O at 2.34 to 2.66 Å. At a charge of +1, it has 6 O at 2.09 to 2.15 Å, where Bi had 8 O at 2.34 to 2.66 Å (of which 2 O are now 3.07 Å away), and lies 0.4 Å off the site.", "At a charge of −1 the defect can capture a hole from the valence-band top, which frees 1.90 eV. The atoms then move, by 2.9 amu^½ Å in mass-weighted distance, and give 0.83 eV to phonons, so the emission peaks at 1.07 eV. Of that relaxation, 0.28 eV is the correction for the cell's size, mostly for the ions' polarisation beyond it. The motion and its forces are only those within the cell. By the forces that set off that motion, the phonons' mean energy is 53 meV, and so the Huang–Rhys factor is 16. That makes the band 0.49 eV wide at half its height in the cold, and 0.56 eV at 300 K. The two states' parabolas cross 0.34 eV up, which is the classical barrier to capture without light. Any error in HSE06's gap passes into these energies. This capture is at the level (0/−1), 1.90 eV above the valence-band top and 1.83 eV below the conduction-band bottom. That isn't among the levels above, since the state at a charge of 0 misses being stable by 0.39 eV where it comes nearest. In that state, with one unpaired electron and 39% of the atoms' spin on one Sn, it has 8 O at 2.24 to 2.72 Å, where Bi had 8 O at 2.34 to 2.66 Å. Stiff modes rule the phonons' mean energy, so the Huang–Rhys factor is a lower bound. The hole is taken from its band's edge, though by this method it first traps itself in this crystal, by 0.15 eV, which would lower the zero-phonon line by as much. In our tests in GaN, this method's emission peaks were 0.15 to 0.9 eV too low.", "O₂ is taken as no richer than at 1000 K and 1 bar, and all else is at 0 K. With the Fermi level less than 0.88 eV above the valence-band top, or less than 0.04 eV below the conduction-band bottom, its energy is below zero, so it would form until it had pushed the Fermi level back.", "The remaining notes are on the crystal's structure and ground state.", "The crystal lies 8 meV per atom above another structure of this formula, one from the Materials Project in space group I4_1/a.", "Without spin–orbit coupling, a wide gap in r²SCAN of an oxide of Bi is typically within about 10% of the measured edge of absorption."]}, "run_times": {"this_property": ["Our DFT code, r²SCAN single point, 5 runs: from 13 s (24 atoms, 32 k-points) to 1.7 min (96 atoms, 1 k-point, spin-polarised) on 4 vCPUs (Intel Xeon), summing to 5.5 min.", "Our DFT code, HSE06 single point with band energies (24 atoms, 36 k-points, bands at 6 k-points): 3.5 min on 16 vCPUs (AMD EPYC).", "Our DFT code, r²SCAN single point with band energies (24 atoms, 64 k-points, bands at 4 k-points): 14 s on 4 vCPUs (AMD EPYC 9R45).", "Our DFT code, r²SCAN DFPT Γ-point phonons, permittivity and Born charges with their ground state (24 atoms, 48 k-points, further k-points of its own for the field's response): 6.5 min on 16 vCPUs (Intel Xeon).", "Our DFT code, r²SCAN DFPT Γ-point phonons with their ground state (24 atoms, 192 k-points): 4.4 min on 16 vCPUs (Intel Xeon).", "pydefect, finite-size charge corrections, 9 runs: 2 to 3 s each on 4 vCPUs (AMD EPYC), summing to 24 s.", "Its runs, timed or not, include those on the perfect crystal, and any on an element, but not those behind its hull of competing phases."]}}